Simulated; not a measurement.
{"reaction": "InH2(NiPr2) → InH + HNiPr2", "what": "Reductive elimination of H–NiPr2 from (diisopropylamido)dihydridoindium, in the gas", "ligands": {"NiPr2": "diisopropylamido"}, "about": "Each species is calculated as one uncharged molecule in vacuum, in its lowest form found, whatever its form in a real solid, liquid or vapour. Molecules are chosen to fill series, and some have never been made.", "series": ["Reductive elimination of H–NiPr2 from MH2(NiPr2), in the gas", "Reductive elimination of H–X from InH2X, in the gas"], "method": {"program": "The DFT code, in Gaussian basis sets, with all electrons and scalar relativity (X2C).", "structures": "Shapes, conformers and spins were searched with the learned potential OrbMol-v2. The lowest few of each spin were then relaxed in PBE0-D3(BJ), which also gave the harmonic vibrations. That used x2c-TZVPPall on C and H, and the energies' basis on other atoms.", "energies": "Single points on those structures, each with a search for lower electronic states, in x2c-TZVPPall (quadruple zeta from K on) with added diffuse functions, and with no counterpoise correction. Open shells are unrestricted, and so is a singlet where that lowers it. Each species has the spin that is lowest in ωB97M-V, which is the main method. ωB97M(2) is a double hybrid.", "CCSD(T)": "On restricted Hartree–Fock orbitals, in x2c-TZVPPall, plus MP2's change on going to x2c-QZVPPall with added diffuse functions. Hf to Hg instead have cc-pwCVTZ-PP and cc-pwCVQZ-PP, with core potentials. The valence is correlated, with any shells just under it, and the rest is frozen. It isn't extrapolated to a complete basis.", "thermal_terms": "An ideal gas at 1 bar, of rigid rotors with PBE0-D3(BJ)'s unscaled harmonic vibrations. The entropy of modes under about 100 cm⁻¹ is damped by Grimme's formula. Only one conformer counts, so entropies and free energies of floppy molecules are rough. All the methods share these terms, and the spin–orbit shift.", "charges_and_bond_orders": "Intrinsic charges and spin populations come from the DFT code's own form of intrinsic atomic orbitals, and bond orders are Wiberg–Mayer indices in similar orbitals.", "spin_orbit_coupling": "Its shift is that of self-consistent two-component PBE0, in a triple-zeta basis with spin–orbit core potentials on heavy atoms. A light degenerate radical has its first-order lowering instead, and a free F, Cl or Br atom has its hydride's shift plus that lowering (an atom's from the DFT code's built-in PBE atom)."}, "check_against_measurements": "This reaction counts as unchecked, as the check had too few cases like it. On 16 measured enthalpies of reductive elimination (of H2, CH4, SiH4 or a halogen, mostly from groups 13 and 14), ωB97M-V is off by a mean of 11 kJ/mol (3.7%), and passes the marks that were set beforehand.", "check_of_the_search": "Of 139 random reactions that were searched again, with 2.5 times the effort and other random starts, 0 of 263 species and 2 of 32 saddles came out over 4 kJ/mol lower. The largest fall in a barrier was 41 kJ/mol (13%). The reaction enthalpies moved by a mean of 0.1 kJ/mol (0.04%). That leaves out 1 whose repeat hadn't ended.", "products_less_reactants": {"enthalpy_at_298_K_kJ_per_mol": {"ωB97M-V": 18.2, "PBE0-D3(BJ)": 15.1, "r²SCAN-D4": 26.2, "ωB97M(2)": 20.4, "CCSD(T)": 11.6}, "agreement": "The 5 values agree on its sign. They span 15 kJ/mol, or 80% of ωB97M-V's.", "its_parts_kJ_per_mol": {"ωB97M-V electronic energy": 10.1, "spin–orbit shift": 0.1, "PBE0-D3(BJ) zero-point energy": 6.7, "heating to 298 K": 1.3}, "PBE0-D3(BJ)_entropy_at_298_K_J_per_mol_K": 149, "ωB97M-V_Gibbs_energy_at_1_bar_kJ_per_mol": {"298 K": -26, "500 K": -57, "700 K": -86}, "D3(BJ)_dispersion's_part_of_PBE0's_value_kJ_per_mol": 14.0}, "barrier": {"path": "One step, in the reactant's spin, in which a hydrogen moves from the centre to the ligand, which leaves. No other mechanism was searched, and one may be faster.", "search": "It's the lowest found in 32 tries with the learned potential OrbMol-v2, refined in PBE0-D3(BJ). Only the potential's own saddle, which lies close by, was followed downhill to both sides.", "check_against_measurements": "This reaction counts as unchecked, as the check had too few cases like it. A check on 9 measured activation energies (of β-hydride elimination from alkyls of B, Al and Ga, and of the decay of SiH4, Si2H6 and GeH4) missed its marks, as only 5 gave a saddle in PBE0. With ωB97M-V added for such saddles, 9 of the same cases give one, and ωB97M-V is off by a mean of 10 kJ/mol (6.3%), and most on Si2H6, whose saddle lies under its products. Its changes between like molecules are 83% off, and too few are clear for a verdict.", "from_the_separate_reactants_to_the_saddle_without_tunnelling": {"enthalpy_at_298_K_kJ_per_mol": {"ωB97M-V": 205.4, "PBE0-D3(BJ)": 185.5, "r²SCAN-D4": 172.5, "ωB97M(2)": 202.5, "CCSD(T)": 192.1}, "agreement": "The 5 values agree on its sign. They span 33 kJ/mol, or 16% of ωB97M-V's.", "its_parts_kJ_per_mol": {"ωB97M-V electronic energy": 212.8, "spin–orbit shift": 0.0, "PBE0-D3(BJ) zero-point energy": -7.4, "heating to 298 K": -0.2}, "PBE0-D3(BJ)_entropy_at_298_K_J_per_mol_K": 7, "ωB97M-V_Gibbs_energy_at_1_bar_kJ_per_mol": {"298 K": 203, "500 K": 203, "700 K": 204}, "D3(BJ)_dispersion's_part_of_PBE0's_value_kJ_per_mol": -0.3}, "saddle_in_PBE0-D3(BJ)": {"imaginary_wavenumber_cm⁻¹": 1242, "breaking": [{"bond": "In–H", "length_Å": 1.764, "order": 0.71}, {"bond": "In–N", "length_Å": 2.266, "order": 0.69}], "forming": [{"bond": "N–H", "length_Å": 1.707, "order": 0.23}], "moving_hydrogen's_intrinsic_charge_e": 0.04, "centre's_intrinsic_charge_e": 0.42, "atoms_Å": "In 0.000 0.000 0.000; H 1.261 -0.157 1.200; H -1.239 -0.329 -1.211; C -1.105 -3.464 -2.679; C -0.205 -2.765 -1.665; C 0.830 -1.922 -2.394; N -0.928 -1.935 -0.728; C -1.954 -2.578 0.061; C -1.397 -3.671 0.970; C -2.689 -1.538 0.890; H -1.807 -4.147 -2.199; H -0.508 -4.048 -3.383; H -1.680 -2.724 -3.241; H 0.351 -3.549 -1.120; H 1.546 -1.469 -1.695; H 1.417 -2.531 -3.082; H 0.350 -1.128 -2.971; H -2.703 -3.044 -0.598; H -0.932 -4.475 0.399; H -0.641 -3.254 1.642; H -2.191 -4.111 1.578; H -3.496 -1.997 1.463; H -3.116 -0.754 0.263; H -2.016 -1.072 1.624"}}, "rates": {"method": "Transition-state theory for this one path, with no tunnelling or recrossing. It's capped where the step or its reverse would outrun the collisions of hard spheres 5 Å across. It's the forward rate alone, in the high-pressure limit, so a small molecule at a reactor's pressure can be far slower, and a surface far faster. The rates aren't checked against measurements, and an error of 10 kJ/mol changes one 8-fold at 300 °C. The methods share their entropies, whose error can be tenfold too, and isn't in the spread.", "200 °C": {"log10_of_the_rate_per_s": {"ωB97M-V": -9.4, "PBE0-D3(BJ)": -7.2, "r²SCAN-D4": -5.8, "ωB97M(2)": -9.1, "CCSD(T)": -7.9}, "spread_across_methods_in_powers_of_ten": 3.6, "in_ωB97M-V": {"set_by": "the saddle", "ΔH_kJ_per_mol": 204, "log10_of_the_prefactor_of_exp(−ΔH/RT)_per_s": 13.1}}, "300 °C": {"log10_of_the_rate_per_s": {"ωB97M-V": -5.4, "PBE0-D3(BJ)": -3.6, "r²SCAN-D4": -2.4, "ωB97M(2)": -5.2, "CCSD(T)": -4.2}, "spread_across_methods_in_powers_of_ten": 3.0, "in_ωB97M-V": {"set_by": "the saddle", "ΔH_kJ_per_mol": 204, "log10_of_the_prefactor_of_exp(−ΔH/RT)_per_s": 13.1}}, "400 °C": {"log10_of_the_rate_per_s": {"ωB97M-V": -2.6, "PBE0-D3(BJ)": -1.1, "r²SCAN-D4": -0.1, "ωB97M(2)": -2.4, "CCSD(T)": -1.6}, "spread_across_methods_in_powers_of_ten": 2.5, "in_ωB97M-V": {"set_by": "the saddle", "ΔH_kJ_per_mol": 203, "log10_of_the_prefactor_of_exp(−ΔH/RT)_per_s": 13.1}}}, "species": [{"species": "InH2(NiPr2)", "name": "(diisopropylamido)dihydridoindium", "formula": "C6H16InN", "spin": "singlet", "starts_relaxed": {"by the learned potential": 32, "by DFT, until clearly higher": 3}, "in_PBE0-D3(BJ)": {"bonds_to_the_centre": [{"ligand": "H", "count": 2, "distances_Å": {"In–H": 1.713}, "bond_order": 0.93, "relaxed_force_constant_N_per_m": 195, "ligand's_intrinsic_charge_e": -0.17}, {"ligand": "NiPr2", "count": 1, "distances_Å": {"In–N": 2.024}, "bond_order": 1.01, "relaxed_force_constant_N_per_m": 285, "ligand's_intrinsic_charge_e": -0.29}], "angles_degrees": {"H–In–H": [129], "H–In–N": [112, 119]}, "centre's_charge_e": {"intrinsic": 0.63, "Bader": 1.22}, "dipole_moment_D": 0.56, "highest_filled_level_eV": -5.9, "orbital_gap_eV": 4.72, "zero_point_energy_kJ_per_mol": 541.6, "entropy_at_298_K_J_per_mol_K": 446, "strongest_harmonic_infrared_bands_[cm⁻¹,km/mol]": [[569, 158], [1224, 122], [1830, 146], [1839, 178], [3122, 128]], "atoms_Å": "In 0.000 0.000 0.000; H 1.298 0.634 -0.920; H -0.598 0.498 1.531; C -0.914 -1.219 -3.177; C -0.751 -2.195 -2.018; C 0.639 -2.822 -2.035; N -1.046 -1.568 -0.738; C -2.153 -2.130 0.024; C -3.495 -1.984 -0.690; C -1.911 -3.579 0.439; H -1.920 -0.796 -3.185; H -0.735 -1.708 -4.138; H -0.199 -0.396 -3.086; H -1.473 -3.004 -2.171; H 0.744 -3.544 -1.224; H 0.835 -3.331 -2.982; H 1.405 -2.052 -1.907; H -2.220 -1.543 0.946; H -3.690 -0.936 -0.926; H -3.517 -2.551 -1.624; H -4.309 -2.354 -0.063; H -2.728 -3.943 1.066; H -0.979 -3.665 1.000; H -1.845 -4.240 -0.429"}}, {"species": "InH", "name": "indium monohydride", "formula": "HIn", "spin": "singlet", "spins_tried": ["singlet", "triplet"], "starts_relaxed": {"by the learned potential": 14, "by DFT, until clearly higher": 2}, "in_PBE0-D3(BJ)": {"bonds_to_the_centre": [{"ligand": "H", "count": 1, "distances_Å": {"In–H": 1.851}, "bond_order": 0.94, "relaxed_force_constant_N_per_m": 124, "ligand's_intrinsic_charge_e": -0.24}], "centre's_charge_e": {"intrinsic": 0.24, "Bader": 0.5}, "dipole_moment_D": 0.8, "highest_filled_level_eV": -5.7, "orbital_gap_eV": 3.95, "zero_point_energy_kJ_per_mol": 8.7, "entropy_at_298_K_J_per_mol_K": 208, "strongest_harmonic_infrared_bands_[cm⁻¹,km/mol]": [[1454, 933]], "atoms_Å": "In 0.000 0.000 0.000; H -0.971 0.899 1.295"}}, {"species": "HNiPr2", "name": "diisopropylamine", "formula": "C6H15N", "smiles": "CC(C)NC(C)C", "spin": "singlet"}], "run_times": ["search over shapes, conformers and spins, with the learned potential OrbMol-v2, 3 runs (2 to 24 atoms): 8 to 192 s each on 4 vCPUs (AMD EPYC).", "PBE0-D3(BJ) relaxations and vibrations, in the DFT code, 2 runs (22 to 24 atoms): 46 to 323 s each on 8 vCPUs (AMD EPYC).", "single points in four functionals, with PBE0's charges and bond orders, in the DFT code, 3 runs (22 to 24 atoms): 59 to 359 s each on 8 vCPUs (AMD EPYC).", "PBE0-D3(BJ) relaxations and vibrations, in the DFT code (2 atoms): 30 s on 4 vCPUs (AMD EPYC).", "single points in four functionals, with PBE0's charges and bond orders, in the DFT code (2 atoms): 29 s on 4 vCPUs (AMD EPYC).", "PBE0 single points without and with spin–orbit coupling, in the DFT code, 3 runs (22 to 24 atoms): 13 to 24 s each on 8 vCPUs (AMD EPYC).", "CCSD(T) in a triple-zeta basis, and MP2 in a quadruple-zeta one, in the DFT code, 2 runs (24 atoms): 416 to 517 s each on 32 vCPUs (AMD EPYC).", "PBE0 single points without and with spin–orbit coupling, in the DFT code (2 atoms): 4 s on 4 vCPUs (AMD EPYC).", "CCSD(T) in a triple-zeta basis, and MP2 in a quadruple-zeta one, in the DFT code (2 atoms): 6 s on 4 vCPUs (AMD EPYC).", "CCSD(T) in a triple-zeta basis, and MP2 in a quadruple-zeta one, in the DFT code (22 atoms): 198 s on 16 vCPUs (AMD EPYC).", "search for the saddle point, with the learned potential OrbMol-v2 (24 atoms): 499 s on 4 vCPUs (AMD EPYC).", "PBE0-D3(BJ) saddle search and vibrations, in the DFT code (24 atoms): 184 s on 8 vCPUs (AMD EPYC)."]}